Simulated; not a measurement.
{"formula": "Y9C4OI8", "space_group": "Pmmn", "property": "electric field gradients and quadrupole couplings", "method": {"name": "r²SCAN+rVV10", "program": "dft", "known_error": "In our tests on 74 crystals, 83 quadrupole couplings of various elements lay typically 10% from the measured ones, and within 25% four times in five, though small ones can be far off."}, "notes": ["The gradients are for atoms at rest. Vzz is the tensor's principal value of largest size. A coupling is the size of eQVzz/h, for the isotope's tabulated quadrupole moment Q (Stone, IAEA, INDC(NDS)-0833, 2021). A site's number counts its element's sites in the structure's order.", "Spin–orbit coupling is left out, which can move the gradients at and beside I. In our tests it moved some heavy elements' by next to nothing, and Bi's in Bi₂Se₃ by over half."], "caution": "Some of these results are doubtful; see the notes after them.", "values": {"sites": {"Y1": {"Vzz_1e21_V_per_m2": 7.91, "asymmetry": 0.8}, "Y2": {"Vzz_1e21_V_per_m2": 2.2, "asymmetry": 0.2}, "Y3": {"Vzz_1e21_V_per_m2": -3.32, "asymmetry": 0.63}, "Y4": {"Vzz_1e21_V_per_m2": 4.18, "asymmetry": 0.2}, "Y5": {"Vzz_1e21_V_per_m2": -7.96, "asymmetry": 0.9}, "C1": {"Vzz_1e21_V_per_m2": 0.45, "asymmetry": 0.29}, "C2": {"Vzz_1e21_V_per_m2": 0.42, "asymmetry": 0.83}, "O": {"Vzz_1e21_V_per_m2": -1.26, "asymmetry": 0.31, "isotope": "17O", "quadrupole_coupling_size_MHz": 0.777, "highest_NQR_line_MHz": 0.229}, "I1": {"Vzz_1e21_V_per_m2": 6.28, "asymmetry": 0.76, "Vzz_axis": "along b", "isotope": "127I", "quadrupole_coupling_size_MHz": 105, "highest_NQR_line_MHz": 28.8}, "I2": {"Vzz_1e21_V_per_m2": -12.4, "asymmetry": 0.58, "Vzz_axis": "along a", "isotope": "127I", "quadrupole_coupling_size_MHz": 206, "highest_NQR_line_MHz": 58.4}, "I3": {"Vzz_1e21_V_per_m2": 11.3, "asymmetry": 0.44, "Vzz_axis": "at 51° to its shortest bond (to Y)", "isotope": "127I", "quadrupole_coupling_size_MHz": 188, "highest_NQR_line_MHz": 54.4}, "I4": {"Vzz_1e21_V_per_m2": 9.86, "asymmetry": 0.18, "Vzz_axis": "at 48° to its shortest bond (to Y)", "isotope": "127I", "quadrupole_coupling_size_MHz": 164, "highest_NQR_line_MHz": 48.9}, "I5": {"Vzz_1e21_V_per_m2": 12.4, "asymmetry": 0.09, "Vzz_axis": "at 62° to its shortest bond (to Y)", "isotope": "127I", "quadrupole_coupling_size_MHz": 207, "highest_NQR_line_MHz": 61.9}}}, "structure": {"origin_choice": 2, "cell": {"a": 3.842, "b": 28.995, "c": 10.821}, "sites": [["Y", "2a", 0.25, 0.25, 0.0429], ["Y", "4e", 0.25, 0.0291, 0.8938], ["Y", "4e", 0.25, 0.0794, 0.1792], ["Y", "4e", 0.25, 0.6364, 0.0348], ["Y", "4e", 0.25, 0.6851, 0.7575], ["C", "4e", 0.25, 0.1625, 0.1103], ["C", "4e", 0.25, 0.5554, 0.9636], ["O", "2b", 0.25, 0.75, 0.8562], ["I", "2a", 0.25, 0.25, 0.4204], ["I", "2b", 0.25, 0.75, 0.1782], ["I", "4e", 0.25, 0.1268, 0.7462], ["I", "4e", 0.25, 0.5109, 0.3265], ["I", "4e", 0.25, 0.6039, 0.5901]], "relaxed_in": "r²SCAN+rVV10", "starting_structure": "a measured one from the Crystallography Open Database"}, "ground_state": {"method": "r²SCAN+rVV10", "program": "dft", "energy_above_hull_meV_per_atom": 0, "magnetic_order": "none"}, "notes_on_the_results": {"notes": ["By Löwdin's projections, I2's p orbital along the axis of Vzz holds 1.78 electrons, and the two across it 1.75 each on average; I3's p orbital along the axis of Vzz holds 1.74 electrons, and the two across it 1.77 each on average; I5's p orbital along the axis of Vzz holds 1.73 electrons, and the two across it 1.78 each on average. These counts move charge from anions to cations, so they compare only between sites with like neighbours, and to about 0.03 electron. In our tests an imbalance of under 0.2 electron followed the gradient poorly.", "At Y1, Y2, Y3, Y4, Y5, C1, C2 and O, a coarser mesh of k-points may change the gradient by up to a quarter, or by 0.04 × 10²¹ V/m² where it is small.", "Where the asymmetry is near 1, Vzz's sign and axis say little.", "The remaining notes are on the crystal's structure and ground state.", "The ground state's Fermi level lies about 0.3 eV above a gap of about 1.1 eV, with 2 electrons between them for every 44 atoms."]}, "run_times": {"this_property": ["r²SCAN+rVV10 single point with electric field gradients, 2 runs (44 atoms): 74 s (48 k-points) and 91 s (88 k-points) on 16 vCPUs (Intel Xeon).", "r²SCAN+rVV10 single point (44 atoms, 80 k-points): 2.5 min on 16 vCPUs (Intel Xeon).", "Together these used 83 vCPU-minutes."]}}